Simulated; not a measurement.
{"material": "amorphous In₀.₈Si₀.₂O₁.₆ on Si", "family": "amorphous insulators on silicon, germanium and other cubic channels", "design": {"channel": "Si", "host": "In", "guest": "Si", "share": 0.2, "nitrogen": 0}, "what": "one periodic stack of amorphous In₀.₈Si₀.₂O₁.₆ and Si(001), with two interfaces", "formula": "In40O96Si98", "method": "A stack is periodic, with two abrupt interfaces on Si(001), and has no native oxide, interlayer, hydrogen or fixed charge. The insulator has just enough extra anions to take the electrons of the faces' cut bonds. The insulator was melted and quenched between the faces by the learned potential PET-MAD, with every mass set to 25 u, under restraints that keep the channel whole, its back bonds free of anions, the anions apart and the film unpolarised. Then r²SCAN relaxed it for up to about eight steps at one k-point, with the channel's inner planes held, and lined up the two sides by the potentials at their atoms. The insulator's edges are medians over 6 cells of the glass alone, which PET-MAD quenched and r²SCAN relaxed. They are from PBE0 with 1/ε∞ of exact exchange, in one snapshot of PET-MAD's zero-point and 300 K vibrations. The channel's edges are HSE06's at r²SCAN's lattice, with the valence edge raised as spin–orbit coupling raises r²SCAN's. The code is our DFT code, but for the channel's lattice and spin–orbit shift and the glass's ε∞, which are VASP's.", "check_against_measurements": {"summary": "This method failed its check, against internal photoemission from one group on 12 channels and photoemission from seven groups on silicon. Between channels, a change in the insulator's conduction edge over the channel's valence edge was 0.68 eV off (root mean square), where 0.5 was allowed and predicting no change gives 0.70. A change of insulator was 0.69 eV off for electrons, against 0.64, and 0.87 for holes, against 0.92. Without silica, both were about twice as far off as predicting no change. Against internal photoemission, the conduction edges of insulators other than silica lay 0.5 eV too low on silicon, on average, and 0.5 eV too high on germanium. Barriers for holes were 0.7 eV too high on average, and Al₂O₃'s and HfO₂'s on silicon 0.9 to 2.3 eV too high. Nine of the alloy channels weren't compared, SiGe among them. The channel's gap, which the barrier for electrons subtracts, is unchecked, as are the density, the permittivity and the bonds.", "properties": {}}, "caveats": ["The potential feels no long-range field, and it sets where the ions near the interface end up, and so the interface's dipole. Melting eight pairs again in r²SCAN moved their mean barriers by up to 0.7 eV, and the standard errors leave that out.", "A stack has a gap if r²SCAN gives it over 0.3 eV at its one k-point. The others are averaged in, and the mean is unsound if they are the majority.", "By our own rule, a cell is partly crystallised if its cations' strongest Bragg peak is over half a perfect crystal's. Glassy ones have 0.15 to 0.4 of it, and some lie between.", "The hybrid's gaps of these glasses can miss those of real films by about 2 eV either way. Silica's is 9.9 eV against a measured 8.9 (Afanas'ev and Stesmans, 2000)."], "this_stack": {"electron_barrier_ev": null, "hole_barrier_ev": null, "r2scan_gap_at_one_k_point_ev": 0.192}, "mean_of_all_stacks": {"electron_barrier_ev": null, "hole_barrier_ev": null, "percent_with_a_gap": 20.0}, "partly_crystallised": false, "strongest_bragg_peak_of_the_cations": 0.232, "mean_atom_of_the_channel_faces": {"bonds_to_insulator_anions": 2.0, "bonds_to_insulator_cations": 0.0, "bonds_along_the_face": 0.0, "share_with_under_four_bonds": 0.0}, "largest_force_left_ev_angstrom": 0.521, "quench_ps": 13.8, "structure_from_learned_potential": {"lattice_angstrom": [[10.88, 0.0, 0.0], [0.0, 10.88, 0.0], [0.0, 0.0, 32.861]], "sites_fractional": [["Si", 0.9777, 0.9766, 0.4116], ["Si", 0.2829, 0.2622, 0.4175], ["Si", 0.0166, 0.5085, 0.4166], ["Si", 0.2149, 0.7297, 0.4152], ["Si", 0.5169, 0.0072, 0.4142], ["Si", 0.7299, 0.2093, 0.4186], ["Si", 0.4921, 0.4714, 0.4191], ["Si", 0.7653, 0.7736, 0.4117], ["Si", 0.129, 0.3666, 0.3759], ["Si", 0.3792, 0.1218, 0.3729], ["Si", 0.1215, 0.872, 0.3711], ["Si", 0.3788, 0.6233, 0.379], ["Si", 0.6284, 0.3638, 0.3758], ["Si", 0.8707, 0.1196, 0.3715], ["Si", 0.6244, 0.8753, 0.3696], ["Si", 0.8721, 0.6177, 0.3749], ["Si", 0.0003, 0.249, 0.3327], ["Si", 0.2499, 0.9997, 0.3319], ["Si", 0.9952, 0.7445, 0.3312], ["Si", 0.2511, 0.4997, 0.334], ["Si", 0.5014, 0.2485, 0.3314], ["Si", 0.7485, 0.9994, 0.3292], ["Si", 0.4956, 0.7458, 0.3326], ["Si", 0.7473, 0.4951, 0.3331], ["Si", 0.125, 0.125, 0.2897], ["Si", 0.375, 0.375, 0.2897], ["Si", 0.125, 0.625, 0.2897], ["Si", 0.375, 0.875, 0.2897], ["Si", 0.625, 0.125, 0.2897], ["Si", 0.875, 0.375, 0.2897], ["Si", 0.625, 0.625, 0.2897], ["Si", 0.875, 0.875, 0.2897], ["Si", 0.0, 0.0, 0.2483], ["Si", 0.25, 0.25, 0.2483], ["Si", 0.0, 0.5, 0.2483], ["Si", 0.25, 0.75, 0.2483], ["Si", 0.5, 0.0, 0.2483], ["Si", 0.75, 0.25, 0.2483], ["Si", 0.5, 0.5, 0.2483], ["Si", 0.75, 0.75, 0.2483], ["Si", 0.125, 0.375, 0.2069], ["Si", 0.375, 0.125, 0.2069], ["Si", 0.125, 0.875, 0.2069], ["Si", 0.375, 0.625, 0.2069], ["Si", 0.625, 0.375, 0.2069], ["Si", 0.875, 0.125, 0.2069], ["Si", 0.625, 0.875, 0.2069], ["Si", 0.875, 0.625, 0.2069], ["Si", 0.0, 0.25, 0.1655], ["Si", 0.25, 0.0, 0.1655], ["Si", 0.0, 0.75, 0.1655], ["Si", 0.25, 0.5, 0.1655], ["Si", 0.5, 0.25, 0.1655], ["Si", 0.75, 0.0, 0.1655], ["Si", 0.5, 0.75, 0.1655], ["Si", 0.75, 0.5, 0.1655], ["Si", 0.125, 0.125, 0.1242], ["Si", 0.375, 0.375, 0.1242], ["Si", 0.125, 0.625, 0.1242], ["Si", 0.375, 0.875, 0.1242], ["Si", 0.625, 0.125, 0.1242], ["Si", 0.875, 0.375, 0.1242], ["Si", 0.625, 0.625, 0.1242], ["Si", 0.875, 0.875, 0.1242], ["Si", 0.0002, 0.001, 0.0815], ["Si", 0.25, 0.2495, 0.0822], ["Si", 0.0042, 0.4998, 0.0831], ["Si", 0.2454, 0.7491, 0.0824], ["Si", 0.5059, 0.9995, 0.0828], ["Si", 0.7452, 0.253, 0.0814], ["Si", 0.4993, 0.5035, 0.0814], ["Si", 0.7473, 0.7512, 0.0819], ["Si", 0.127, 0.3765, 0.0401], ["Si", 0.3869, 0.1305, 0.043], ["Si", 0.1235, 0.8721, 0.0395], ["Si", 0.3663, 0.6241, 0.04], ["Si", 0.628, 0.3858, 0.0383], ["Si", 0.871, 0.1263, 0.0405], ["Si", 0.6252, 0.8775, 0.0381], ["Si", 0.8805, 0.6272, 0.0436], ["Si", 0.9753, 0.2755, 0.0017], ["Si", 0.278, 0.9847, 0.0056], ["Si", 0.9781, 0.7623, 0.9973], ["Si", 0.2697, 0.4753, 0.9953], ["Si", 0.4867, 0.2745, 0.9978], ["Si", 0.7761, 0.9815, 0.9957], ["Si", 0.4697, 0.7712, 0.0011], ["Si", 0.7807, 0.4939, 0.9981], ["O", 0.4211, 0.3242, 0.5721], ["O", 0.1829, 0.1827, 0.9024], ["O", 0.5101, 0.6964, 0.9615], ["O", 0.7437, 0.2695, 0.8786], ["O", 0.0104, 0.6944, 0.9558], ["In", 0.564, 0.9458, 0.8375], ["O", 0.9274, 0.0774, 0.6996], ["O", 0.0267, 0.8688, 0.8481], ["O", 0.189, 0.4788, 0.7803], ["O", 0.456, 0.5572, 0.5447], ["O", 0.9996, 0.5438, 0.7189], ["In", 0.5659, 0.8873, 0.6027], ["O", 0.9459, 0.8188, 0.6907], ["In", 0.3617, 0.8262, 0.6747], ["O", 0.906, 0.6578, 0.8371], ["O", 0.5964, 0.4052, 0.6947], ["In", 0.9031, 0.1999, 0.6531], ["O", 0.0091, 0.8325, 0.5171], ["O", 0.0319, 0.2173, 0.9599], ["In", 0.8915, 0.6212, 0.9106], ["O", 0.7879, 0.5408, 0.7735], ["O", 0.6149, 0.8051, 0.7909], ["O", 0.2875, 0.5102, 0.599], ["In", 0.1887, 0.8088, 0.595], ["In", 0.3927, 0.3201, 0.7104], ["O", 0.7312, 0.0243, 0.8598], ["Si", 0.1419, 0.7708, 0.5046], ["O", 0.6968, 0.8261, 0.7121], ["O", 0.0349, 0.9929, 0.9275], ["O", 0.7085, 0.5743, 0.8792], ["O", 0.8762, 0.38, 0.987], ["O", 0.7524, 0.0268, 0.9489], ["O", 0.2136, 0.7911, 0.4614], ["In", 0.0745, 0.7235, 0.7207], ["O", 0.8736, 0.8726, 0.4243], ["In", 0.803, 0.4294, 0.6008], ["Si", 0.0933, 0.1127, 0.6024], ["In", 0.1226, 0.0932, 0.7049], ["O", 0.5467, 0.2237, 0.957], ["O", 0.5431, 0.6469, 0.732], ["O", 0.4529, 0.3364, 0.8605], ["In", 0.9247, 0.137, 0.4922], ["In", 0.978, 0.5221, 0.7863], ["O", 0.0627, 0.2377, 0.5188], ["O", 0.1062, 0.1772, 0.647], ["O", 0.7536, 0.5687, 0.9567], ["O", 0.546, 0.0896, 0.6106], ["O", 0.4604, 0.9302, 0.4515], ["In", 0.6284, 0.7141, 0.9163], ["In", 0.1486, 0.2971, 0.7724], ["O", 0.7457, 0.0707, 0.7689], ["Si", 0.2617, 0.5479, 0.6451], ["O", 0.5062, 0.0721, 0.7901], ["O", 0.6828, 0.372, 0.551], ["In", 0.1202, 0.0217, 0.8242], ["In", 0.6275, 0.4473, 0.7579], ["O", 0.4228, 0.4227, 0.7609], ["O", 0.9438, 0.4768, 0.5616], ["O", 0.3747, 0.8822, 0.9878], ["In", 0.5714, 0.5817, 0.6687], ["O", 0.2275, 0.0665, 0.968], ["O", 0.5573, 0.8648, 0.5398], ["O", 0.2478, 0.8352, 0.5346], ["O", 0.2271, 0.4278, 0.8726], ["O", 0.9737, 0.4637, 0.4609], ["In", 0.3385, 0.0025, 0.7593], ["O", 0.4874, 0.064, 0.8831], ["Si", 0.1148, 0.1083, 0.9394], ["In", 0.8396, 0.9367, 0.7319], ["O", 0.0671, 0.7053, 0.7841], ["Si", 0.1721, 0.5336, 0.9039], ["In", 0.8106, 0.1784, 0.8241], ["In", 0.9347, 0.6586, 0.5442], ["In", 0.3497, 0.1806, 0.8691], ["In", 0.8868, 0.9549, 0.8929], ["O", 0.7969, 0.2397, 0.4611], ["O", 0.5646, 0.5079, 0.4593], ["O", 0.1536, 0.4658, 0.6645], ["In", 0.6288, 0.4063, 0.8623], ["O", 0.0504, 0.3048, 0.7174], ["O", 0.275, 0.1908, 0.7381], ["O", 0.2179, 0.5125, 0.9508], ["O", 0.3035, 0.9449, 0.8264], ["O", 0.5205, 0.7531, 0.6473], ["O", 0.3601, 0.9044, 0.6109], ["In", 0.5679, 0.2155, 0.5587], ["O", 0.1374, 0.9942, 0.7606], ["O", 0.3809, 0.3729, 0.4284], ["O", 0.0257, 0.4865, 0.8991], ["O", 0.8112, 0.0028, 0.524], ["O", 0.57, 0.517, 0.8153], ["O", 0.1164, 0.6289, 0.5186], ["O", 0.7382, 0.5849, 0.6347], ["In", 0.7156, 0.8444, 0.5048], ["In", 0.3426, 0.5986, 0.7482], ["In", 0.0682, 0.3041, 0.8664], ["O", 0.9776, 0.7541, 0.5976], ["O", 0.8739, 0.8694, 0.9909], ["O", 0.2093, 0.2019, 0.8243], ["In", 0.6228, 0.5287, 0.5174], ["O", 0.2066, 0.6685, 0.8884], ["O", 0.7589, 0.8898, 0.6123], ["In", 0.642, 0.1355, 0.912], ["O", 0.5109, 0.7907, 0.8711], ["O", 0.0856, 0.9631, 0.6064], ["O", 0.9238, 0.393, 0.6565], ["O", 0.621, 0.1077, 0.4297], ["In", 0.0667, 0.4286, 0.5142], ["O", 0.5611, 0.1695, 0.7198], ["O", 0.7427, 0.2563, 0.6241], ["O", 0.2578, 0.7459, 0.7224], ["O", 0.12, 0.6165, 0.4223], ["O", 0.4292, 0.114, 0.5264], ["O", 0.4632, 0.8781, 0.7317], ["O", 0.9773, 0.3396, 0.8098], ["O", 0.2209, 0.1438, 0.5796], ["O", 0.6584, 0.2722, 0.7892], ["O", 0.2848, 0.0023, 0.6841], ["Si", 0.3613, 0.4542, 0.5596], ["Si", 0.0307, 0.4272, 0.6892], ["In", 0.264, 0.2155, 0.5202], ["O", 0.7973, 0.7901, 0.9028], ["In", 0.3233, 0.7709, 0.8539], ["O", 0.7484, 0.6697, 0.5335], ["In", 0.349, 0.0933, 0.627], ["O", 0.375, 0.5287, 0.6778], ["O", 0.8728, 0.849, 0.7862], ["O", 0.0282, 0.037, 0.4525], ["O", 0.95, 0.1376, 0.5898], ["O", 0.2236, 0.6949, 0.6439], ["In", 0.3584, 0.4652, 0.8251], ["In", 0.5954, 0.2284, 0.6598], ["Si", 0.6155, 0.1448, 0.7649], ["In", 0.91, 0.9395, 0.5748], ["Si", 0.5832, 0.7925, 0.7418], ["In", 0.837, 0.7455, 0.6452], ["O", 0.2496, 0.192, 0.4584], ["O", 0.407, 0.2545, 0.6538], ["O", 0.3565, 0.6482, 0.8086], ["O", 0.3756, 0.3714, 0.987], ["In", 0.71, 0.6563, 0.8188], ["O", 0.2565, 0.4095, 0.5259], ["O", 0.9728, 0.1243, 0.8527], ["In", 0.4043, 0.9318, 0.5103], ["Si", 0.9695, 0.7771, 0.8138], ["O", 0.6962, 0.7434, 0.4538]]}, "structure_after_r2scan": {"lattice_angstrom": [[10.88, 0.0, 0.0], [0.0, 10.88, 0.0], [0.0, 0.0, 32.861]], "sites_fractional": [["Si", 0.977, 0.9823, 0.4112], ["Si", 0.2793, 0.2624, 0.4171], ["Si", 0.0134, 0.5138, 0.4161], ["Si", 0.2156, 0.7308, 0.4148], ["Si", 0.5213, 0.0082, 0.4148], ["Si", 0.7299, 0.2165, 0.4167], ["Si", 0.487, 0.4739, 0.4202], ["Si", 0.7664, 0.7765, 0.4114], ["Si", 0.127, 0.3692, 0.3757], ["Si", 0.3787, 0.1204, 0.3733], ["Si", 0.1228, 0.8757, 0.3712], ["Si", 0.378, 0.6246, 0.3785], ["Si", 0.6264, 0.3697, 0.3757], ["Si", 0.8708, 0.1248, 0.3702], ["Si", 0.6235, 0.8755, 0.369], ["Si", 0.8711, 0.6211, 0.3737], ["Si", 0.0013, 0.2511, 0.3322], ["Si", 0.251, 0.0004, 0.3317], ["Si", 0.9968, 0.7468, 0.3317], ["Si", 0.251, 0.5001, 0.3343], ["Si", 0.5015, 0.2487, 0.3325], ["Si", 0.7489, 0.0004, 0.3297], ["Si", 0.4955, 0.7458, 0.3323], ["Si", 0.7472, 0.4963, 0.3327], ["Si", 0.125, 0.125, 0.2897], ["Si", 0.375, 0.375, 0.2897], ["Si", 0.125, 0.625, 0.2897], ["Si", 0.375, 0.875, 0.2897], ["Si", 0.625, 0.125, 0.2897], ["Si", 0.875, 0.375, 0.2897], ["Si", 0.625, 0.625, 0.2897], ["Si", 0.875, 0.875, 0.2897], ["Si", 0.0, 0.0, 0.2483], ["Si", 0.25, 0.25, 0.2483], ["Si", 0.0, 0.5, 0.2483], ["Si", 0.25, 0.75, 0.2483], ["Si", 0.5, 0.0, 0.2483], ["Si", 0.75, 0.25, 0.2483], ["Si", 0.5, 0.5, 0.2483], ["Si", 0.75, 0.75, 0.2483], ["Si", 0.125, 0.375, 0.2069], ["Si", 0.375, 0.125, 0.2069], ["Si", 0.125, 0.875, 0.2069], ["Si", 0.375, 0.625, 0.2069], ["Si", 0.625, 0.375, 0.2069], ["Si", 0.875, 0.125, 0.2069], ["Si", 0.625, 0.875, 0.2069], ["Si", 0.875, 0.625, 0.2069], ["Si", 0.0, 0.25, 0.1655], ["Si", 0.25, 0.0, 0.1655], ["Si", 0.0, 0.75, 0.1655], ["Si", 0.25, 0.5, 0.1655], ["Si", 0.5, 0.25, 0.1655], ["Si", 0.75, 0.0, 0.1655], ["Si", 0.5, 0.75, 0.1655], ["Si", 0.75, 0.5, 0.1655], ["Si", 0.125, 0.125, 0.1242], ["Si", 0.375, 0.375, 0.1242], ["Si", 0.125, 0.625, 0.1242], ["Si", 0.375, 0.875, 0.1242], ["Si", 0.625, 0.125, 0.1242], ["Si", 0.875, 0.375, 0.1242], ["Si", 0.625, 0.625, 0.1242], ["Si", 0.875, 0.875, 0.1242], ["Si", 0.0017, 0.9997, 0.0817], ["Si", 0.2519, 0.2469, 0.0826], ["Si", 0.0057, 0.4973, 0.0833], ["Si", 0.2472, 0.7479, 0.0827], ["Si", 0.508, 0.9974, 0.0829], ["Si", 0.7474, 0.2515, 0.0818], ["Si", 0.5009, 0.5026, 0.0821], ["Si", 0.7481, 0.7503, 0.0819], ["Si", 0.1279, 0.3721, 0.0402], ["Si", 0.3897, 0.1287, 0.0434], ["Si", 0.1261, 0.8715, 0.0398], ["Si", 0.3694, 0.6228, 0.0406], ["Si", 0.6299, 0.3846, 0.0395], ["Si", 0.8731, 0.1254, 0.0406], ["Si", 0.6268, 0.8754, 0.0372], ["Si", 0.8815, 0.6249, 0.0442], ["Si", 0.9761, 0.2728, 0.001], ["Si", 0.2807, 0.9835, 0.0066], ["Si", 0.9815, 0.7591, 0.9993], ["Si", 0.2748, 0.4704, 0.9984], ["Si", 0.4921, 0.2726, 0.9995], ["Si", 0.7816, 0.9788, 0.9964], ["Si", 0.4705, 0.7693, 0.0006], ["Si", 0.7814, 0.491, 0.9997], ["O", 0.389, 0.3308, 0.5689], ["O", 0.1957, 0.1917, 0.9054], ["O", 0.5087, 0.6951, 0.9603], ["O", 0.7545, 0.2733, 0.8762], ["O", 0.0111, 0.689, 0.9577], ["In", 0.5793, 0.9513, 0.8417], ["O", 0.9333, 0.0789, 0.7011], ["O", 0.0318, 0.874, 0.8423], ["O", 0.1469, 0.4992, 0.7846], ["O", 0.4301, 0.5676, 0.5463], ["O", 0.985, 0.545, 0.715], ["In", 0.5412, 0.9055, 0.6029], ["O", 0.9084, 0.8157, 0.6879], ["In", 0.3579, 0.8405, 0.6791], ["O", 0.9239, 0.6597, 0.8273], ["O", 0.5616, 0.4218, 0.6967], ["In", 0.8862, 0.2002, 0.6557], ["O", 0.9939, 0.8272, 0.5048], ["O", 0.0274, 0.2104, 0.9589], ["In", 0.8942, 0.6116, 0.9139], ["O", 0.769, 0.5415, 0.775], ["O", 0.6117, 0.8113, 0.7946], ["O", 0.2361, 0.508, 0.5919], ["In", 0.1642, 0.8183, 0.5942], ["In", 0.356, 0.391, 0.7026], ["O", 0.7527, 0.0238, 0.8603], ["Si", 0.1322, 0.7718, 0.502], ["O", 0.662, 0.8881, 0.7173], ["O", 0.0535, 0.9872, 0.9254], ["O", 0.722, 0.5652, 0.8771], ["O", 0.8771, 0.3786, 0.9864], ["O", 0.7654, 0.0237, 0.9489], ["O", 0.2222, 0.7889, 0.4614], ["In", 0.0576, 0.7231, 0.706], ["O", 0.8725, 0.8785, 0.4209], ["In", 0.7914, 0.429, 0.6002], ["Si", 0.0778, 0.1208, 0.6023], ["In", 0.1241, 0.1153, 0.7085], ["O", 0.5587, 0.2248, 0.9593], ["O", 0.5628, 0.6662, 0.7297], ["O", 0.458, 0.3351, 0.8598], ["In", 0.9138, 0.1413, 0.491], ["In", 0.9535, 0.5133, 0.7832], ["O", 0.0481, 0.2453, 0.518], ["O", 0.1095, 0.1753, 0.6472], ["O", 0.7512, 0.5669, 0.9578], ["O", 0.5205, 0.1022, 0.6116], ["O", 0.4819, 0.9317, 0.455], ["In", 0.6375, 0.7016, 0.9175], ["In", 0.1534, 0.3125, 0.7756], ["O", 0.7562, 0.1067, 0.7723], ["Si", 0.2354, 0.5536, 0.6383], ["O", 0.516, 0.0826, 0.795], ["O", 0.6581, 0.3801, 0.5537], ["In", 0.1371, 0.0317, 0.8275], ["In", 0.5915, 0.4819, 0.7577], ["O", 0.3831, 0.478, 0.7603], ["O", 0.9181, 0.4911, 0.5574], ["O", 0.374, 0.8798, 0.9873], ["In", 0.5599, 0.5989, 0.6667], ["O", 0.2301, 0.0699, 0.9702], ["O", 0.5305, 0.8735, 0.5407], ["O", 0.2244, 0.8488, 0.5338], ["O", 0.2373, 0.4464, 0.8758], ["O", 0.9639, 0.474, 0.4598], ["In", 0.3706, 0.0609, 0.7493], ["O", 0.5133, 0.0735, 0.8859], ["Si", 0.1223, 0.1091, 0.9394], ["In", 0.8303, 0.9494, 0.7321], ["O", 0.0805, 0.7429, 0.7716], ["Si", 0.1767, 0.5432, 0.9088], ["In", 0.8371, 0.1785, 0.8266], ["In", 0.9124, 0.6723, 0.5364], ["In", 0.3613, 0.1709, 0.8707], ["In", 0.9004, 0.9459, 0.8937], ["O", 0.7948, 0.251, 0.4589], ["O", 0.5506, 0.5127, 0.4616], ["O", 0.1658, 0.4569, 0.6702], ["In", 0.6364, 0.399, 0.8533], ["O", 0.0412, 0.3098, 0.7203], ["O", 0.2795, 0.2379, 0.7345], ["O", 0.2184, 0.5102, 0.9549], ["O", 0.3043, 0.9747, 0.851], ["O", 0.5163, 0.7775, 0.6496], ["O", 0.3285, 0.91, 0.6159], ["In", 0.5427, 0.2244, 0.5599], ["O", 0.1745, 0.0344, 0.7649], ["O", 0.3779, 0.3723, 0.427], ["O", 0.0332, 0.4884, 0.9011], ["O", 0.7951, 0.0086, 0.5209], ["O", 0.5577, 0.5389, 0.8186], ["O", 0.1088, 0.6333, 0.5192], ["O", 0.7231, 0.5857, 0.6327], ["In", 0.6821, 0.8551, 0.5029], ["In", 0.2693, 0.6458, 0.7663], ["In", 0.0834, 0.3125, 0.8687], ["O", 0.9467, 0.7719, 0.5898], ["O", 0.8785, 0.8663, 0.9906], ["O", 0.2203, 0.224, 0.8269], ["In", 0.6009, 0.5388, 0.521], ["O", 0.2061, 0.6835, 0.899], ["O", 0.7338, 0.9102, 0.6127], ["In", 0.6633, 0.1456, 0.9148], ["O", 0.523, 0.7968, 0.8759], ["O", 0.0586, 0.9721, 0.6046], ["O", 0.9343, 0.3894, 0.6522], ["O", 0.6238, 0.1127, 0.4267], ["In", 0.05, 0.4372, 0.5145], ["O", 0.5544, 0.159, 0.7239], ["O", 0.7247, 0.2687, 0.6315], ["O", 0.2449, 0.7198, 0.7104], ["O", 0.1182, 0.6202, 0.4215], ["O", 0.4135, 0.1216, 0.524], ["O", 0.433, 0.8716, 0.7411], ["O", 0.9723, 0.3337, 0.8118], ["O", 0.2033, 0.1437, 0.5772], ["O", 0.6332, 0.3043, 0.7876], ["O", 0.2937, 0.0238, 0.6886], ["Si", 0.3318, 0.4623, 0.556], ["Si", 0.0271, 0.425, 0.6888], ["In", 0.2483, 0.2228, 0.519], ["O", 0.806, 0.78, 0.8989], ["In", 0.3288, 0.7945, 0.8708], ["O", 0.7216, 0.6846, 0.5341], ["In", 0.3265, 0.1109, 0.6284], ["O", 0.3709, 0.5495, 0.6589], ["O", 0.8668, 0.8521, 0.7838], ["O", 0.0238, 0.0457, 0.4518], ["O", 0.9346, 0.1574, 0.5921], ["O", 0.1588, 0.6832, 0.6389], ["In", 0.3702, 0.4829, 0.8311], ["In", 0.5723, 0.2384, 0.6658], ["Si", 0.6175, 0.1664, 0.769], ["In", 0.8799, 0.9599, 0.5753], ["Si", 0.5716, 0.8098, 0.7458], ["In", 0.8133, 0.7533, 0.6376], ["O", 0.2424, 0.1905, 0.4571], ["O", 0.3894, 0.2701, 0.6557], ["O", 0.3348, 0.6711, 0.8224], ["O", 0.3807, 0.3687, 0.9877], ["In", 0.719, 0.6681, 0.8211], ["O", 0.2418, 0.4182, 0.5181], ["O", 0.9937, 0.1282, 0.8574], ["In", 0.3822, 0.9407, 0.5086], ["Si", 0.9806, 0.7857, 0.8061], ["O", 0.7002, 0.7445, 0.4535]]}, "definitions": "The barrier for holes is the channel's valence edge less the insulator's, and that for electrons is the insulator's conduction edge less the channel's. By our own rule, the glass's valence edge passes over one filled level for every 20 anions, which in oxides usually puts it 0.2 to 0.7 eV under the highest, and with nitrogen can put it further. Its conduction edge passes over up to as many empty levels that are spread over fewer than ten atoms.", "notes_on_the_results": {"why_null": "Most of this design's stacks have no gap, so charge can cross their interfaces and pin the line-up. The mean barriers are left null, as are those of each stack with no gap."}, "run_times": ["r²SCAN and HSE06 on the channel's crystal in our DFT code (8 atoms): 26 s on 16 vCPUs (Intel Xeon).", "melt, quench and vibrations of the glass with PET-MAD, 6 runs (117 atoms): 1,659 to 2,165 s each on 4 vCPUs (AMD EPYC).", "r²SCAN relaxation of the glass in our DFT code, 6 runs (117 atoms): 215 to 881 s each on 16 vCPUs (AMD EPYC, Intel Xeon).", "levels of the glass in our DFT code, once with HSE06 and twice with dielectric-dependent PBE0, 6 runs (117 atoms): 331 to 595 s each on 16 vCPUs (AMD EPYC, Intel Xeon).", "melt and quench of the insulator on the channel with PET-MAD, 10 runs (234 atoms): 634 to 1,646 s each on 16 vCPUs (Intel Xeon).", "r²SCAN relaxation of the stack in our DFT code, 10 runs (234 atoms): 131 to 443 s each on 16 vCPUs (AMD EPYC, Intel Xeon)."]}